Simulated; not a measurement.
{"formula": "LiH3F4", "space_group": "R-3c", "property": "electric field gradients and quadrupole couplings", "method": {"name": "r²SCAN", "program": "dft", "known_error": "In our tests on 74 crystals, 83 quadrupole couplings of various elements lay typically 10% from the measured ones, and within 25% four times in five, though small ones can be far off."}, "notes": ["The gradients are for atoms at rest. Vzz is the tensor's principal value of largest size. A coupling is the size of eQVzz/h, for the isotope's tabulated quadrupole moment Q (Stone, IAEA, INDC(NDS)-0833, 2021). A site's number counts its element's sites in the structure's order.", "Our tests had no ²H.", "The remaining notes are on the crystal's structure and ground state.", "The gap of a halide in r²SCAN is typically 25 to 35% too narrow, by our tests."], "caution": "The crystal's structure or ground state is in some doubt; see the notes after the results.", "values": {"sites": {"Li": {"Vzz_1e21_V_per_m2": -0.031, "asymmetry": 0.0, "Vzz_axis": "along c", "isotope": "7Li", "quadrupole_coupling_size_MHz": 0.03, "highest_NQR_line_MHz": 0.015}, "H": {"Vzz_1e21_V_per_m2": 1.94, "asymmetry": 0.08, "isotope": "2H", "quadrupole_coupling_size_MHz": 0.134, "highest_NQR_line_MHz": 0.103}, "F1": {"Vzz_1e21_V_per_m2": -10.5, "asymmetry": 0.0}, "F2": {"Vzz_1e21_V_per_m2": 16.2, "asymmetry": 0.33}}}, "structure": {"cell": {"a": 5.657, "c": 14.068}, "sites": [["Li", "6b", 0, 0, 0], ["H", "18e", 0.2362, 0, 0.25], ["F", "6a", 0, 0, 0.25], ["F", "18e", 0.4138, 0, 0.25]], "relaxed_in": "r²SCAN", "starting_structure": "a guess, made by putting other elements into another crystal's structure, and relaxing or resizing it with learned potentials"}, "ground_state": {"method": "r²SCAN", "program": "dft", "energy_above_hull_meV_per_atom": 7, "magnetic_order": "none"}, "notes_on_the_results": {"notes": ["The remaining notes are on the crystal's structure and ground state.", "The crystal's relaxation moved far from the starting structure."]}, "run_times": {"this_property": ["r²SCAN single point with electric field gradients (16 atoms, 7×7×7 k-mesh): 12 s on 4 vCPUs (Intel Xeon)."]}}